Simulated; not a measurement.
{"formula": "TlTaS3", "space_group": "Pnma", "property": "relaxed structure and ground state", "method": {"name": "PBE", "program": "dft", "in_general": "The crystal is relaxed with density functional theory in a plane-wave PAW code, using PBE, a GGA functional, with spin. DFT starts from a learned potential's guess (PET-MAD or PET-OMat) where that lies near the starting structure, and from the starting structure too where the guess goes far. A few collinear magnetic orders are tried wherever a moment survives, and the relaxation keeps the starting symmetry unless such an order lowers it. All this is at 0 K, for perfectly ordered crystals, without zero-point energy, spin–orbit coupling, a Hubbard U or long-range dispersion forces.", "caveats": ["Spin–orbit coupling, which is left out, may narrow or close this gap. In our tests on 202 insulators with thallium, pooled over methods from PBE and r²SCAN to hybrids and G₀W₀, it took 0.15 eV off the gap in the median, and up to 1.0."]}, "structure": {"cell": {"a": 9.47, "b": 3.526, "c": 14.701}, "sites": [["Tl", "4c", 0.012, 0.25, 0.1733], ["Ta", "4c", 0.3416, 0.25, 0.9305], ["S", "4c", 0.2535, 0.25, 0.7877], ["S", "4c", 0.3054, 0.25, 0.4985], ["S", "4c", 0.4773, 0.25, 0.096]], "relaxed_in": "PBE", "starting_structure": "a measured one from the Crystallography Open Database", "before_relaxation": {"space_group": "Pnma", "cell": {"a": 9.228, "b": 3.503, "c": 14.209}, "sites": [["Tl", "4c", 0.0272, 0.25, 0.1708], ["Ta", "4c", 0.3393, 0.25, 0.9306], ["S", "4c", 0.2454, 0.25, 0.7854], ["S", "4c", 0.3105, 0.25, 0.5015], ["S", "4c", 0.4758, 0.25, 0.1]]}}, "values": {"volume_Å3_per_atom": 24.54, "density_g_per_cm3": 6.52, "formation_energy_eV_per_atom": -0.808, "band_gap_eV": 0.63, "least_direct_gap_eV": 0.64, "magnetic_order": "none"}, "measured": ["Measured at an unlisted temperature: a = 9.228 Å, b = 3.503 Å and c = 14.209 Å (Teske et al., Zeitschrift für anorganische und allgemeine Chemie 628, 1511, 2002; COD 1535386). The relaxed volume is 6.9% larger. In the measured cell, the relaxed fractional coordinates put every atom within 0.15 Å of its measured place."], "notes_on_the_results": {"notes": ["Relaxed TlTaS₃: space group Pnma, 20 atoms in the primitive cell, 24.54 Å³ per atom, 6.52 g/cm³", "Neighbours: Tl has 8 S at 3.12 to 3.56 Å and 2 Tl at 3.53 Å. Ta has 6 S at 2.26 to 2.75 Å [TaS₆ octahedron, uneven bonds, angles 79 to 100°]. S1 has 1 Ta at 2.26 Å and 4 Tl (2 at 3.12 and 2 at 3.30 Å). S2 has 2 Ta at 2.46 Å (92° apart) and 3 Tl (1 at 3.19 and 2 at 3.56 Å). S3 has 3 Ta (2 at 2.49 and 1 at 2.75 Å) and 1 Tl at 3.41 Å. The shortest Ta–Ta distance is 3.53 Å.", "Formation energy: −0.808 eV per atom, from hcp Tl (space group P6_3/mmc), bcc Ta (space group Im-3m) and orthorhombic S₈ (space group Fddd).", "Magnetism: no moments survive from a start with parallel spins.", "Band gap (PBE): 0.63 eV, indirect, from a point near k = (0.1, 0, 0) to a point near k = (0.27, 0, 0). At their nearest, the two edges' k-points lie 0.11 Å⁻¹ apart. The least direct gap is 0.64 eV, at a point near k = (0.16, 0, 0). Spin–orbit coupling, which is left out, may narrow or close this gap. In our tests on 202 insulators with thallium, pooled over methods from PBE and r²SCAN to hybrids and G₀W₀, it took 0.15 eV off the gap in the median, and up to 1.0. Here k is in the reciprocal axes of the conventional cell."]}, "run_times": {"this_calculation": ["PBE single point, 2 runs (20 atoms): 13 s (96 k-points) and 15 s (20 k-points, spin-polarised) on 4 vCPUs (AMD EPYC).", "PBE relaxation, 2 runs (20 atoms): 10 s (84 k-points, 2 steps) and 19 s (42 k-points, 10 steps) on 16 vCPUs (Intel Xeon).", "PBE single point with band energies (20 atoms, 60 k-points, bands at 85 k-points): 10 s on 16 vCPUs (AMD EPYC).", "PBE single point with band energies, 2 runs (20 atoms, 60 k-points): 11 s (bands at 13 k-points) and 11 s (bands at 8 k-points) on 4 vCPUs (AMD EPYC).", "Together these used 14 vCPU-minutes."]}}